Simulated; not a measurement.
{"formula": "Nb2MoCo", "space_group": "P4/mmm", "property": "relaxed structure and formation energy", "method": {"name": "r²SCAN", "program": "dft", "known_error": "On magnetic metals in our tests, it missed measured formation enthalpies by 0.08 eV per atom and volumes by 2% on average. Its competing phases and elements may have used any of our builds. Put on one zero, their energies agreed within 0.13 meV per atom in nine of ten, but about one magnetic run in fifty ended in another state."}, "notes": ["A learned potential took the relaxation's first steps, and DFT finished it. No distortion of lower symmetry was looked for, except any that an order of spins or orbitals brings, so the crystal may be unstable against one.", "The hull is built from a list of measured and predicted phases of these elements, in the same method. Most of those were relaxed by a learned potential and then loosely by DFT, which in a few left the potential's cell as it was.", "In our tests the cohesive energies of 22 transition metals missed by 0.4 eV per atom on average, and a compound carries its elements' errors in proportion.", "The states at the Fermi level are averaged over about 0.1 eV.", "The formation energy is relative to bcc Nb, bcc Mo and ferromagnetic fcc Co (lower in r²SCAN than its usual form).", "Our list of phases has no other structure of this formula, so none was compared.", "r²SCAN puts the magnetic metals Cr, Fe and Co too low in energy beside many of their compounds, so one that has been made can seem unstable, most of all where that element is among its competing phases. In our tests, the formation energies of CoSb, Co₂P, Zr₂Co, HfCo₂, FeGe, FeSi and Cr₃Si lay about 0.1 to 0.2 eV per atom above measured ones, but those of Pt's alloys with Cr or Fe (CrPt₃, FePt, FePt₃ and Fe₃Pt) lay about as far below.", "r²SCAN can give a metal moments that are too large, or that the real one lacks, and can choose the wrong order."], "structure": {"cell": {"a": 3.195, "c": 6.151}, "sites": [["Nb", "2g", 0, 0, 0.2541], ["Mo", "1c", 0.5, 0.5, 0], ["Co", "1d", 0.5, 0.5, 0.5]], "relaxed_in": "r²SCAN", "before_relaxation": {"source": "a calculated one from the Alexandria database", "space_group": "P4/mmm", "cell": {"a": 3.204, "c": 6.168}, "sites": [["Nb", "2g", 0, 0, 0.2548], ["Mo", "1c", 0.5, 0.5, 0], ["Co", "1d", 0.5, 0.5, 0.5]]}}, "values": {"formation_energy_eV_per_atom": -0.096, "energy_above_hull_meV_per_atom": 33, "cohesive_energy_eV_per_atom": 5.9, "band_gap_eV": 0.0, "states_at_fermi_level_per_eV_per_atom": 0.54, "unenhanced_sommerfeld_coefficient_mJ_per_K2_per_mol_of_atoms": 1.28, "density_g_per_cm3": 9.01, "volume_Å3_per_atom": 15.7, "magnetic_order": "ferromagnetic", "kind_of_order_is_decided_in_this_method": true, "net_moment_μB_per_formula_unit": 1.33, "dimensions_of_bonding": 3, "is_polar": false, "nearest_neighbours_Å": {"Nb–Co": 2.72, "Nb–Mo": 2.75}, "neighbours": {"Nb": "4 Co at 2.72 Å, 4 Mo at 2.75 Å and 6 Nb (1 at 3.02, 1 at 3.13 and 4 at 3.20 Å)", "Mo": "8 Nb at 2.75 Å, 2 Co at 3.08 Å and 4 Mo at 3.20 Å", "Co": "8 Nb at 2.72 Å, 2 Mo at 3.08 Å and 4 Co at 3.20 Å"}, "lowest_mixture_of_other_formulas": [{"formula": "NbCo", "space_group": "Pm-3m", "share_of_atoms": 0.5, "formation_energy_eV_per_atom": -0.127, "structure_is_from": "the Materials Project"}, {"formula": "NbMo", "space_group": "Pm-3m", "share_of_atoms": 0.5, "formation_energy_eV_per_atom": -0.13, "structure_is_from": "OQMD"}], "energy_above_that_mixture_meV_per_atom": 33}, "run_times": {"relaxation_and_ground_state": ["The learned potential PET-OMat, first guess at the structure, which DFT may not use (4 atoms): 10 s on 4 vCPUs (AMD EPYC).", "r²SCAN single point, 11 runs: from 3 s (4 atoms, 720 k-points, light settings) to 27 s (8 atoms, 392 k-points, spin-polarised, light settings) on 4 vCPUs, summing to 2.0 min.", "r²SCAN single point, 3 runs (spin-polarised): from 13 s (8 atoms, 1,728 k-points) to 50 s (16 atoms, 864 k-points) on 16 vCPUs, summing to 93 s.", "r²SCAN relaxation (4 atoms, 576 k-points, spin-polarised, 6 steps): 9 s on 4 vCPUs (AMD EPYC).", "r²SCAN relaxation, 4 runs (spin-polarised): from 9 s (8 atoms, 288 k-points, 4 steps) to 72 s (16 atoms, 864 k-points, 4 steps) on 16 vCPUs (AMD EPYC), summing to 1.7 min.", "r²SCAN single point with band energies (4 atoms, 3,456 k-points, bands at 306 k-points, spin-polarised): 8 s on 16 vCPUs (AMD EPYC).", "Together these used 63 vCPU-minutes."]}}